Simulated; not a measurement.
{"formula": "MoO3", "space_group": "P6/mmm", "property": "relaxed structure and formation energy", "method": {"name": "r²SCAN", "program": "dft", "known_error": "On oxides and halides in our tests, it missed measured formation enthalpies by 0.07 eV per atom and volumes by 1% on average. Its competing phases and elements may have used any of our builds. Put on one zero, their energies agreed within 0.13 meV per atom in nine of ten, but about one magnetic run in fifty ended in another state."}, "notes": ["A learned potential took the relaxation's first steps, and DFT finished it. No distortion of lower symmetry was looked for, except any that an order of spins or orbitals brings, so the crystal may be unstable against one.", "The hull is built from a list of measured and predicted phases of these elements, in the same method. Most of those were relaxed by a learned potential and then loosely by DFT, which in a few left the potential's cell as it was.", "In our tests the cohesive energies of 22 transition metals missed by 0.4 eV per atom on average, and a compound carries its elements' errors in proportion.", "A label such as O1 counts that element's sites, in the structure's order.", "The formation energy is relative to bcc Mo and O₂ molecules."], "caution": "Some of these results are doubtful; see the notes after them.", "structure": {"cell": {"a": 7.375, "c": 3.79}, "sites": [["Mo", "3f", 0.5, 0, 0], ["O", "3g", 0.5, 0, 0.5], ["O", "6l", 0.2149, 0.4298, 0]], "relaxed_in": "r²SCAN", "before_relaxation": {"source": "a calculated one from the Alexandria database", "space_group": "P6/mmm", "cell": {"a": 7.488, "c": 3.849}, "sites": [["Mo", "3f", 0.5, 0, 0], ["O", "3g", 0.5, 0, 0.5], ["O", "6l", 0.2145, 0.429, 0]]}}, "values": {"formation_energy_eV_per_atom": -1.959, "energy_above_hull_meV_per_atom": 111, "cohesive_energy_eV_per_atom": 5.5, "band_gap_eV": 0.23, "gap_is_direct": false, "least_direct_gap_eV": 1.0, "density_g_per_cm3": 4.02, "volume_Å3_per_atom": 14.88, "magnetic_order": "none", "dimensions_of_bonding": 3, "is_polar": false, "nearest_neighbours_Å": {"Mo–O": 1.9}, "neighbours": {"Mo": "6 O at 1.90 Å [MoO₆ octahedron]", "O1": "2 Mo at 1.90 Å (180° apart)", "O2": "2 Mo at 1.90 Å (153° apart)"}, "shortest_distances_of_other_pairs_Å": {"Mo–Mo": 3.69}, "lowest_mixture_of_other_formulas": [{"formula": "Mo9O26", "space_group": "P2/c", "share_of_atoms": 0.972, "formation_energy_eV_per_atom": -2.093, "structure_is_from": "the Materials Project"}, {"formula": "O2", "space_group": "C2/m", "share_of_atoms": 0.028, "formation_energy_eV_per_atom": -0.028, "structure_is_from": "the Materials Project"}], "energy_above_that_mixture_meV_per_atom": 78}, "measured": ["Measured on MoO3 (orthorhombic layered, Pnma): band gap 3.0 eV.", "Measured on MoO3 (Pnma): band gap 2.9 eV (crystalline).", "Measured on MoO3 (rhombic, Pnma): cohesive energy 5.5367 eV per atom (0 K).", "Measured on MoO3 (Pnma): density 4.7 g/cm³ (298 K).", "Measured on MoO3 (molybdite, Pnma): density 4.709 g/cm³ (X-ray density).", "Measured on MoO3 (orthorhombic, Pnma): formation enthalpy -745 kJ/mol (298 K).", "Measured on MoO3 (Pnma): formation enthalpy -745.3 kJ/mol (298 K, Kubaschewski thermochemical tables).", "Measured on MoO3 (orthorhombic MoO3 type, Pnma): formation enthalpy -180.3 kcal/mol (298 K).", "Measured on MoO3 (orthorhombic alpha-MoO3, Pnma): smallest direct gap 3.2 eV (nanostructure, diffuse reflectance spectroscopy).", "Measured on MoO3 (Pnma): volume 12.68 Å³/atom (diffraction).", "Measured on MoO3 (Pnma): volume 12.68 Å³/atom (293 K, diffraction)."], "notes_on_the_results": {"notes": ["With a gap as narrow as this crystal's, r²SCAN can put the wrong valley lowest, as it does in Ge.", "Through its 6 O, Mo shares corners with 6 Mo (Mo–O–Mo 153 to 180°).", "The crystal lies 111 meV per atom above another structure of this formula, one from the Materials Project in space group P2_1/c. That structure has a formation energy of −2.069 eV per atom and 13.4 Å³ per atom, and is listed with 32 atoms in its primitive cell. On its own mesh of k-points, that structure's gap is 2.0 eV in r²SCAN.", "Another structure of this formula, a measured one (COD 9014987) in space group Pnma, lies 83 meV per atom below the crystal.", "No moments survive from a start with parallel spins.", "The band gap is indirect, from A to Γ. The least direct gap lies at M.", "In r²SCAN, a gap as narrow as this crystal's is often half the real one, or less."]}, "run_times": {"relaxation_and_ground_state": ["The learned potential PET-MAD, first guess at the structure, which DFT may not use (12 atoms): 10 s on 4 vCPUs (Intel Xeon).", "r²SCAN single point, 5 runs (12 atoms): from 6 s (112 k-points, light settings) to 11 s (360 k-points) on 4 vCPUs (AMD EPYC), summing to 44 s.", "r²SCAN relaxation (12 atoms, 128 k-points, 4 steps): 10 s on 4 vCPUs (AMD EPYC).", "r²SCAN single point with band energies, 2 runs (12 atoms, 200 k-points): 9 s (bands at 11 k-points) and 17 s (bands at 88 k-points) on 4 vCPUs (AMD EPYC).", "Together these used 6.0 vCPU-minutes."]}}